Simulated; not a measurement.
{"formula": "BaZn3ScGaO7", "space_group": "P6_3mc", "property": "Seebeck coefficient against doping and temperature", "of": {"carriers": "electrons"}, "method": {"name": "Boltzmann equation at a constant relaxation time, on HSE06's bands with spin–orbit coupling, as our own script fitted them to its levels and r²SCAN's", "program": "The DFT code and BoltzTraP2 26.3.1", "known_error": "In our only tests with gaps over 1 eV in r²SCAN, on three oxides and TiCoSb, whose gaps reach 2.2 eV, it fell short of all 14 measured coefficients, typically by a third. Our checks add no k-points between the lines that a note describes, so a value can occasionally be off by several times what they show, above all where many bands cross near an edge, as in a supercell."}, "notes": ["Each mass is that of one parabolic band with as many electrons and the same conductivity or Seebeck coefficient.", "The values without an axis are for grains of all orientations side by side.", "While one sign of carrier conducts, the coefficient depends on how the relaxation time changes with energy, and not on its length. The second set of values has scattering in proportion to the density of states, which in doped crystals missed measurements by more, nearly always falling short, and sometimes had the wrong sign.", "The highest power factor is sought among the dopings of 10¹⁷ to 10²¹ per cm³ that give the coefficient the carriers' own sign, and leave the Fermi level within 0.5 eV of the gap.", "Doping only moves the Fermi level in the static crystal's bands, which is crude at 10²¹ per cm³. Phonon drag and polarons are left out, and whether the crystal can be so doped or so heated isn't calculated.", "The remaining notes are on the crystal's structure and ground state.", "The gap in r²SCAN is typically 20 to 30% too narrow, by our tests."], "caution": "Some of these results are doubtful; see the notes after them.", "values": {"net_doping_per_cm3": [1e+18, 1e+19, 1e+20, 1e+21], "seebeck_coefficient_microvolt_per_K": {"300 K": [-359, -173, -49, null], "600 K": [-449, -256, -94, null], "900 K": [-503, -307, -132, null]}, "seebeck_coefficient_with_scattering_by_density_of_states_microvolt_per_K": {"300 K": [-313, -134, -28, null], "600 K": [-401, -210, -59, null], "900 K": [-452, -257, -89, null]}, "seebeck_coefficient_by_axis_microvolt_per_K": {"a": {"300 K": [-359, -173, -49, null], "600 K": [-449, -256, -94, null], "900 K": [-503, -307, -132, null]}, "c": {"300 K": [-358, -173, -49, null], "600 K": [-449, -256, -95, null], "900 K": [-503, -307, -132, null]}}, "conductivity_over_relaxation_time_1e18_per_ohm_m_s": {"300 K": [0.079, 0.78, 7.2, null], "600 K": [0.076, 0.75, 7.1, null], "900 K": [0.073, 0.73, 6.9, null]}, "conductivity_over_relaxation_time_by_axis_1e18_per_ohm_m_s": {"a": {"300 K": [0.079, 0.78, 7.3, null], "600 K": [0.077, 0.76, 7.1, null], "900 K": [0.074, 0.73, 7.0, null]}, "c": {"300 K": [0.077, 0.76, 7.1, null], "600 K": [0.074, 0.74, 6.9, null], "900 K": [0.072, 0.71, 6.8, null]}}, "fermi_level_above_the_conduction_band_bottom_eV": {"300 K": [-0.04, 0.03, 0.21, null], "600 K": [-0.14, -0.01, 0.2, null], "900 K": [-0.26, -0.07, 0.18, null]}, "conductivity_mass_in_electron_masses": {"300 K": [0.36, 0.36, 0.39, null], "600 K": [0.37, 0.37, 0.4, null], "900 K": [0.39, 0.39, 0.41, null]}, "seebeck_mass_in_electron_masses": {"300 K": [0.35, 0.35, 0.36, null], "600 K": [0.35, 0.36, 0.36, null], "900 K": [0.36, 0.36, 0.37, null]}, "highest_power_factor_over_relaxation_time_1e10_W_per_m_K2_s": {"300 K": 2.4, "600 K": 6.7, "900 K": 12}, "doping_at_that_power_factor_per_cm3": {"300 K": 2e+19, "600 K": 5e+19, "900 K": 9e+19}, "seebeck_coefficient_at_that_power_factor_microvolt_per_K": {"300 K": -129, "600 K": -135, "900 K": -137}, "gap_of_these_bands_eV": 4.15}, "structure": {"cell": {"a": 6.202, "c": 10.073}, "sites": [["Ba", "2b", "1/3", "2/3", 0], ["Zn", "6c", 0.1728, 0.8272, 0.3207], ["Sc", "2b", "1/3", "2/3", 0.6404], ["Ga", "2a", 0, 0, 0.0717], ["O", "2a", 0, 0, 0.2556], ["O", "6c", 0.1643, 0.8357, 0.5156], ["O", "6c", 0.4916, 0.5084, 0.757]], "relaxed_in": "r²SCAN", "starting_structure": "a calculated one from the Materials Project"}, "ground_state": {"method": "r²SCAN", "program": "dft", "energy_above_hull_meV_per_atom": 0, "magnetic_order": "none"}, "notes_on_the_results": {"notes": ["The bands are r²SCAN's, corrected by a fit to HSE06's own levels at 34 k-points. Near the edges the fit misses a point that is left out of it by about 2 meV, on average.", "The bands have a gap of 4.15 eV, against a gap of 2.98 eV in r²SCAN with spin–orbit coupling.", "Within 0.3 eV of their bottom, the conduction bands have minima at Γ (one valley).", "The sums count the calculated bands' states within 1.2 eV of the band edges, with BoltzTraP2's limit on the Fermi function's argument (fd._FD_XMAX) set to 60. For the second set, our script finds the mean squared velocity at each energy in bins of 0.005 meV, on up to eight randomly shifted k-meshes.", "BoltzTraP2 interpolated the bands from 81 k-points that symmetry leaves distinct, and misses further points near the edges by about 1 meV. The crystal's lattice planes lie up to 10.1 Å apart, so each k-point near a band edge was put on a line of 16 across the zone, at right angles to those planes. As a check, the sums were repeated with lines of half as many, and with a Fourier series that is smoother from one line to the next, each time with other random shifts. That changes the given tables of Seebeck coefficients and conductivities by 2% or less, with a coefficient's size taken as at least 86 μV/K and at most 500.", "A null Seebeck coefficient at one doping is where the Fermi level would lie over 0.5 eV beyond the gap, which wasn't calculated."]}, "run_times": {"this_property": ["r²SCAN+SOC single point with band energies, 4 runs (26 atoms, 48 k-points): from 21 s (bands at 6 k-points) to 36 s (bands at 21 k-points) on 16 vCPUs (AMD EPYC), summing to 1.9 min.", "Gaussian-process model of a hybrid's correction to the bands, 3 runs: 1 s each on 4 vCPUs (Intel Xeon), summing to 3 s.", "HSE06+SOC single point with band energies, 5 runs (26 atoms, 18 k-points, light settings): from 2.4 min to 5.0 min (both of those: bands at 6 k-points) on 32 vCPUs, summing to 16 min.", "r²SCAN+SOC single point with band energies (26 atoms, 48 k-points, bands at 53 k-points): 1.9 min on 16 vCPUs (Intel Xeon).", "BoltzTraP2, band interpolation and Boltzmann transport, 3 runs (26 atoms, 28 bands): from 44 s to 60 s (both of those: 81 irreducible k-points) on 4 vCPUs (AMD EPYC), summing to 2.5 min.", "BoltzTraP2, band interpolation and search for valleys (26 atoms, 28 bands, 34 irreducible k-points): 3 s on 4 vCPUs (AMD EPYC).", "Together these used 9.9 vCPU-hours."]}}